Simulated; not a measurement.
{"formula": "La4IrPtAu2", "space_group": "P2/m", "property": "plasma frequency and Fermi velocity", "method": {"name": "r²SCAN", "program": "The DFT code and BoltzTraP2 26.3.1", "known_error": "In our tests on 28 metals, its plasma frequencies missed the measured ones by 13% in the median and were mostly too high, most of all in the magnets Fe and FeSn, at 1.7 and 2.6 times the measured."}, "notes": ["BoltzTraP2 interpolated the bands from 14432 irreducible k-points. The sums over the Fermi surface are at 300 K, without spin–orbit coupling. The plasma frequency is Drude's, unscreened. All electrons are taken to have one mean free path λ, which isn't calculated. Correlations that make electrons heavier are left out."], "structure": {"cell": {"a": 7.391, "b": 4.272, "c": 7.576, "beta": 109}, "sites": [["La", "2m", 0.2508, 0, 0.7741], ["La", "2n", 0.2348, 0.5, 0.2235], ["Ir", "1a", 0, 0, 0], ["Pt", "1e", 0.5, 0.5, 0], ["Au", "1f", 0, 0.5, 0.5], ["Au", "1g", 0.5, 0, 0.5]], "relaxed_in": "r²SCAN", "starting_structure": "a calculated one from the Alexandria database"}, "values": {"plasma_frequency_eV": 3.76, "rms_fermi_velocity_1e5_m_per_s": 5.29, "resistivity_times_mean_free_path_1e-16_ohm_m2": 19.7, "lowest_plasma_frequency_eV": 3.49, "highest_plasma_frequency_eV": 4.11, "resistivity_times_mean_free_path_along_best_axis_1e-16_ohm_m2": 16.7, "resistivity_times_mean_free_path_along_worst_axis_1e-16_ohm_m2": 22.4}, "ground_state": {"method": "r²SCAN", "program": "dft", "energy_above_hull_meV_per_atom": 32, "magnetic_order": "none"}, "notes_on_the_results": {"notes": ["The plasma frequency is 4.11 eV at 4° from the normal to the ab plane, 3.65 at 4° from a and 3.49 along b, with a root mean square of 3.76. On their own k-mesh, these sums have 0.55 states per eV and atom at the Fermi level.", "The resistivity times λ is 16.7 × 10⁻¹⁶ Ω m² at 3° from the normal to the ab plane, 20.9 at 3° from a and 22.4 along b, with a harmonic mean of 19.7."]}, "run_times": {"this_property": ["r²SCAN single point with band energies, 25 runs (8 atoms, 224 k-points): from 14 s (bands at 100 k-points) to 45 s (bands at 1,312 k-points) on 16 vCPUs (AMD EPYC), summing to 13 min.", "BoltzTraP2, band interpolation and Boltzmann transport, 4 runs (8 atoms, 6 bands): from 5 s (100 irreducible k-points) to 18 s (1,808 irreducible k-points) on 4 vCPUs (AMD EPYC), summing to 35 s.", "BoltzTraP2, band interpolation and Boltzmann transport, 2 runs (8 atoms, 6 bands): 83 s (5,083 irreducible k-points) and 11 min (14,432 irreducible k-points) on 32 vCPUs (AMD EPYC).", "Together these used 10 vCPU-hours."]}}